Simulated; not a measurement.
{"material": "amorphous SiO₂/largely crystalline HfO₂ with an oxide layer of 75% B and 25% Ag", "family": "dipole layers between amorphous silica and largely crystalline hafnia", "design": {"dopant": "Ag", "codopant": "B", "share": 75}, "added_cations_1e14_per_cm2": {"Ag": 1.81, "B": 5.44}, "method": "Learned potentials made this structure. NEP89 quenched the two films, and PET-MAD relaxed them, and then, with every mass set to 25 u, melted the middle of the stack at 5000 K, held it at 3200 K for 4.5 ps, cooled it to 1400 K in 9 ps and then to 100 K, and relaxed it. r²SCAN at 500 eV (PAW, Γ point, dipole correction) then relaxed it for up to 12 steps, towards 0.12 eV/Å. Atoms tagged 0 stayed where the potentials put them, and those tagged 2 moved as one body. The undoped stacks' and crystalline oxides' values were calculated beforehand in the DFT code, with the same PAW files. A threshold shift is the vacuum step of a blank, which is the same stack with a layer of HfO₂, less this stack's.", "check_against_measurements": "This method missed its check: for six elements, differences between mean shifts were 0.32 V off, where 0.25 was allowed and predicting no change gives 0.44. That supports a large change's direction, and not its size. The other quantities are unchecked. No measured shift was compared for Ag. No measured shift was compared for B.", "limits": "There is no silicon channel, gate metal or fixed charge, and the layer was put at the interface by hand. The potentials have no explicit long-range electrostatics. PET-MAD's energies favour large dipoles more than r²SCAN's do, so it probably exaggerates differences between layers. The slab's free faces can set its gap. The melt's height is fixed by an assumed volume for each oxide, which the added thickness mostly repeats.", "note": "This is one small glass. Its step scatters from glass to glass by 0.6 to 1.2 V, depending on the layer, so only the mean of many is a prediction. A state's shares are as the DFT code divides it among the atoms, and another division would give other shares.", "zero_of_the_shifts": "The blank only adds HfO₂ to HfO₂, which should shift nothing, yet its vacuum step lies 0.26 ± 0.05 V from that of the stack with no layer, for an unknown cause. So the zero of these shifts is unsure by about that much, and those from the blank were mostly more negative than the measured ones.", "threshold_shift_of_all_cells_V": {"mean": -0.613, "standard_error": 0.095, "cells": 127, "mean_from_the_stack_with_no_layer": -0.352}, "r2SCAN": {"vacuum_step_hafnia_less_silica_eV": -0.06, "slab_gap_eV": 3.09, "highest_filled_state_shares": {"O": 0.3, "Si": 0.02, "Hf": 0.0, "B": 0.0, "Ag": 0.67}, "lowest_empty_state_shares": {"O": 0.41, "Si": 0.07, "Hf": 0.0, "B": 0.01, "Ag": 0.51}, "threshold_shift_V": -1.329, "largest_force_left_eV_per_angstrom": 0.105, "dopants": {"Ag": {"effective_coordination_number": 2.52, "oxygen_bond_angstrom": 2.315, "share_of_its_oxygens_on_Si": 1.0, "share_of_its_oxygens_on_Hf": 0.0}, "B": {"effective_coordination_number": 2.97, "oxygen_bond_angstrom": 1.371, "share_of_its_oxygens_on_Si": 0.25, "share_of_its_oxygens_on_Hf": 0.69}}, "Si_O_Si_bridges": 43, "oxygens_on_one_Si": 9, "O_O_bonds": 0}, "structure_from_the_learned_potentials": {"cell_angstrom": [10.5, 10.5, 29.0], "elements": "O O O Si O O Si Si O O O O O O Si O O Si Si O O O Si O O Si Si Si Si O O O Si Si O O O O O O O O O Si O Si O O O O O O Si Si Si O Si O Si O Si O O Si O Si Si O O O O O O O Hf O O O Hf O O O Hf O O O O Hf Hf Hf O Hf Hf Hf O Hf Hf O Hf O Hf Hf O O O Hf Hf O O O O O Hf O O O Hf O O O Hf Hf O Hf O Hf Hf O O O O O O O O O Hf O O O O O O O B O O O O Ag O B O B O O O O Ag B B B", "tags": "001010111011001110000110000011110101011110001100110011000111111100001100212122211211121222112121112111212212211112122212222121111112221122221212111111111111111111", "positions_angstrom": [[1.993, 1.491, 8.986], [4.124, 2.274, 7.589], [6.114, 8.601, 14.471], [9.264, 4.665, 6.064], [8.243, 0.967, 10.382], [5.684, 2.677, 5.557], [4.585, 9.954, 9.636], [3.502, 4.568, 11.129], [8.858, 3.393, 9.826], [8.797, 4.752, 7.619], [8.631, 8.931, 10.119], [0.709, 5.511, 9.353], [2.145, 7.383, 8.049], [10.11, 0.345, 8.741], [6.304, 5.48, 10.405], [0.224, 1.84, 11.206], [3.361, 3.561, 9.888], [0.971, 0.713, 7.978], [4.201, 2.12, 5.983], [4.209, 0.537, 5.621], [8.827, 8.846, 6.074], [3.542, 1.598, 12.7], [8.689, 10.33, 9.311], [0.707, 1.694, 6.695], [6.186, 9.282, 6.054], [2.077, 8.446, 6.816], [9.853, 7.606, 6.384], [4.667, 9.713, 6.442], [4.867, 1.026, 11.963], [7.174, 8.279, 12.179], [10.286, 5.595, 14.744], [6.512, 4.504, 9.146], [0.854, 7.152, 9.013], [8.516, 4.545, 12.378], [7.365, 2.613, 7.688], [4.712, 5.641, 10.759], [4.688, 10.034, 8.03], [3.226, 9.34, 10.224], [4.742, 6.106, 14.768], [0.74, 7.467, 10.646], [5.191, 10.05, 12.562], [10.065, 7.369, 8.01], [2.804, 2.816, 5.41], [7.881, 3.848, 8.606], [4.757, 0.939, 10.348], [7.42, 1.756, 13.266], [1.689, 9.894, 7.421], [1.978, 3.761, 7.687], [9.904, 5.158, 11.765], [7.023, 6.842, 9.974], [3.549, 8.567, 6.141], [7.71, 10.076, 8.077], [6.553, 9.397, 13.171], [0.671, 5.779, 10.944], [2.926, 2.761, 8.556], [8.186, 3.61, 5.391], [1.425, 3.113, 6.302], [5.925, 9.134, 10.055], [9.264, 2.163, 10.828], [7.634, 0.136, 13.299], [7.198, 8.319, 10.565], [8.536, 2.777, 12.326], [6.085, 2.019, 12.4], [5.444, 7.415, 15.383], [9.304, 6.249, 5.648], [7.235, 2.443, 6.066], [7.643, 9.903, 6.467], [7.726, 0.898, 5.775], [7.146, 4.894, 11.642], [2.135, 5.383, 11.548], [0.268, 4.088, 5.731], [0.856, 7.983, 5.832], [8.336, 4.869, 23.556], [9.853, 8.266, 19.951], [1.792, 3.116, 23.18], [1.582, 0.057, 18.688], [8.334, 1.369, 23.552], [0.32, 10.117, 21.795], [9.706, 8.366, 22.081], [4.21, 8.254, 16.129], [5.881, 3.99, 16.619], [0.318, 3.118, 21.793], [7.416, 7.602, 19.712], [3.963, 3.899, 12.487], [0.961, 2.832, 18.903], [3.043, 10.124, 21.597], [3.677, 5.996, 17.39], [1.792, 10.117, 23.182], [1.792, 6.615, 23.176], [7.043, 6.616, 23.184], [7.65, 3.661, 18.5], [2.876, 3.371, 19.418], [4.458, 8.369, 22.079], [3.412, 10.151, 19.344], [3.086, 8.369, 23.548], [10.268, 10.086, 19.176], [7.087, 5.495, 17.543], [7.132, 0.799, 17.381], [7.039, 3.116, 23.181], [8.536, 6.57, 18.541], [9.418, 3.082, 19.269], [7.577, 2.595, 16.699], [0.644, 1.368, 23.608], [1.491, 8.864, 15.818], [3.087, 4.866, 23.547], [9.706, 1.367, 22.081], [1.102, 2.352, 16.85], [5.895, 8.37, 23.609], [5.568, 3.116, 21.791], [0.427, 6.318, 17.262], [9.522, 1.224, 19.994], [3.678, 3.032, 14.634], [4.041, 4.514, 15.934], [3.045, 6.618, 21.593], [2.981, 3.234, 17.351], [5.571, 6.618, 21.794], [4.454, 1.366, 22.081], [0.645, 4.87, 23.606], [5.976, 6.486, 18.996], [8.294, 10.117, 21.598], [7.042, 10.117, 23.181], [9.704, 4.867, 22.081], [8.337, 8.367, 23.554], [2.08, 7.174, 16.641], [0.646, 8.364, 23.607], [3.711, 6.524, 19.35], [0.315, 6.461, 19.167], [1.135, 0.723, 15.779], [9.834, 4.879, 20.001], [4.312, 10.098, 17.603], [7.165, 9.304, 18.767], [8.293, 6.617, 21.598], [0.321, 6.616, 21.787], [5.894, 4.867, 23.606], [8.526, 4.702, 16.192], [4.344, 8.412, 19.995], [4.457, 4.867, 22.077], [5.892, 1.366, 23.607], [3.04, 3.112, 21.594], [3.085, 1.368, 23.556], [4.345, 4.689, 19.974], [8.29, 3.12, 21.597], [1.957, 5.276, 19.503], [5.573, 10.118, 21.788], [3.686, 2.842, 13.326], [2.077, 7.752, 18.676], [7.522, 2.326, 14.719], [0.808, 3.601, 15.404], [9.106, 10.012, 17.642], [3.502, 7.686, 11.6], [6.637, 6.97, 16.335], [4.01, 9.621, 16.393], [8.238, 4.939, 13.882], [1.933, 10.143, 15.652], [3.307, 10.358, 15.479], [9.554, 2.39, 17.304], [3.922, 1.492, 19.871], [2.12, 5.565, 15.28], [1.712, 0.238, 11.144], [9.034, 5.082, 15.002], [0.908, 4.927, 15.169], [7.75, 10.198, 17.904]]}, "structure_after_r2SCAN": {"cell_angstrom": [10.5, 10.5, 29.0], "elements": "O O O Si O O Si Si O O O O O O Si O O Si Si O O O Si O O Si Si Si Si O O O Si Si O O O O O O O O O Si O Si O O O O O O Si Si Si O Si O Si O Si O O Si O Si Si O O O O O O O Hf O O O Hf O O O Hf O O O O Hf Hf Hf O Hf Hf Hf O Hf Hf O Hf O Hf Hf O O O Hf Hf O O O O O Hf O O O Hf O O O Hf Hf O Hf O Hf Hf O O O O O O O O O Hf O O O O O O O B O O O O Ag O B O B O O O O Ag B B B", "tags": "001010111011001110000110000011110101011110001100110011000111111100001100212122211211121222112121112111212212211112122212222121111112221122221212111111111111111111", "positions_angstrom": [[1.993, 1.491, 8.986], [4.124, 2.274, 7.589], [6.425, 8.648, 14.589], [9.264, 4.665, 6.064], [8.258, 0.979, 10.4], [5.684, 2.677, 5.557], [4.647, 9.979, 9.666], [3.564, 4.562, 11.138], [8.871, 3.386, 9.814], [8.797, 4.752, 7.619], [8.67, 8.941, 10.103], [0.734, 5.514, 9.344], [2.145, 7.383, 8.049], [10.11, 0.345, 8.741], [6.385, 5.479, 10.5], [0.251, 1.858, 11.173], [3.392, 3.56, 9.885], [0.971, 0.713, 7.978], [4.201, 2.12, 5.983], [4.209, 0.537, 5.621], [8.827, 8.846, 6.074], [3.704, 1.617, 12.857], [8.69, 10.348, 9.316], [0.707, 1.694, 6.695], [6.186, 9.282, 6.054], [2.077, 8.446, 6.816], [9.853, 7.606, 6.384], [4.667, 9.713, 6.442], [5.001, 1.031, 12.084], [7.289, 8.331, 12.209], [10.614, 5.655, 14.847], [6.556, 4.507, 9.226], [0.854, 7.152, 9.013], [8.633, 4.576, 12.46], [7.365, 2.613, 7.688], [4.786, 5.627, 10.802], [4.688, 10.034, 8.03], [3.284, 9.371, 10.254], [5.118, 6.155, 14.965], [0.771, 7.475, 10.639], [5.351, 10.058, 12.672], [10.065, 7.369, 8.01], [2.804, 2.816, 5.41], [7.881, 3.848, 8.606], [4.857, 0.93, 10.458], [7.562, 1.801, 13.395], [1.689, 9.894, 7.421], [1.978, 3.761, 7.687], [9.987, 5.165, 11.757], [7.085, 6.842, 10.046], [3.549, 8.567, 6.141], [7.71, 10.076, 8.077], [6.743, 9.436, 13.257], [0.733, 5.79, 10.938], [2.926, 2.761, 8.556], [8.186, 3.61, 5.391], [1.425, 3.113, 6.302], [5.979, 9.135, 10.061], [9.279, 2.184, 10.842], [7.81, 0.188, 13.358], [7.251, 8.335, 10.602], [8.627, 2.816, 12.368], [6.212, 2.04, 12.533], [5.812, 7.476, 15.557], [9.304, 6.249, 5.648], [7.235, 2.443, 6.066], [7.643, 9.903, 6.467], [7.726, 0.898, 5.775], [7.236, 4.936, 11.76], [2.209, 5.416, 11.514], [0.268, 4.088, 5.731], [0.856, 7.983, 5.832], [8.741, 4.986, 23.786], [10.234, 8.355, 20.177], [2.197, 3.233, 23.41], [2.007, 0.139, 18.996], [8.739, 1.486, 23.781], [0.725, 10.234, 22.024], [10.112, 8.483, 22.311], [4.596, 8.321, 16.319], [6.242, 4.084, 16.806], [0.723, 3.235, 22.022], [7.844, 7.702, 19.923], [3.983, 3.909, 12.509], [1.348, 2.952, 19.112], [3.448, 10.241, 21.826], [4.056, 6.072, 17.584], [2.198, 10.234, 23.412], [2.198, 6.732, 23.405], [7.448, 6.733, 23.413], [8.035, 3.773, 18.652], [3.279, 3.476, 19.648], [4.864, 8.486, 22.308], [3.852, 10.266, 19.586], [3.492, 8.486, 23.778], [10.692, 10.203, 19.483], [7.473, 5.605, 17.731], [7.582, 0.896, 17.561], [7.444, 3.233, 23.41], [8.928, 6.662, 18.731], [9.8, 3.201, 19.469], [7.952, 2.702, 16.855], [1.049, 1.485, 23.838], [1.886, 8.974, 16.07], [3.492, 4.983, 23.776], [10.111, 1.484, 22.31], [1.471, 2.495, 17.067], [6.3, 8.488, 23.838], [5.974, 3.233, 22.02], [0.841, 6.338, 17.483], [9.932, 1.363, 20.225], [4.05, 3.153, 14.723], [4.407, 4.572, 16.12], [3.45, 6.735, 21.822], [3.368, 3.335, 17.558], [5.976, 6.736, 22.024], [4.859, 1.483, 22.31], [1.051, 4.987, 23.836], [6.389, 6.603, 19.179], [8.699, 10.234, 21.827], [7.447, 10.234, 23.41], [10.11, 4.984, 22.311], [8.742, 8.484, 23.784], [2.468, 7.253, 16.855], [1.051, 8.481, 23.836], [4.123, 6.627, 19.554], [0.724, 6.555, 19.383], [1.57, 0.842, 16.049], [10.222, 4.988, 20.218], [4.695, 10.148, 17.817], [7.613, 9.402, 18.964], [8.698, 6.734, 21.828], [0.726, 6.733, 22.016], [6.299, 4.984, 23.835], [8.856, 4.772, 16.288], [4.75, 8.509, 20.223], [4.863, 4.984, 22.306], [6.298, 1.483, 23.836], [3.445, 3.23, 21.823], [3.49, 1.486, 23.786], [4.754, 4.796, 20.186], [8.696, 3.238, 21.826], [2.368, 5.375, 19.741], [5.978, 10.235, 22.017], [3.884, 2.892, 13.434], [2.469, 7.829, 18.879], [7.744, 2.37, 14.844], [1.202, 3.726, 15.603], [9.578, 10.159, 17.917], [3.491, 7.731, 11.653], [7.033, 7.062, 16.489], [4.41, 9.686, 16.597], [8.539, 4.987, 13.976], [2.345, 10.247, 15.903], [3.718, 10.439, 15.685], [9.927, 2.538, 17.481], [4.348, 1.611, 20.092], [2.46, 5.711, 15.429], [1.777, 0.297, 11.202], [9.36, 5.142, 15.093], [1.259, 5.048, 15.326], [8.209, 10.312, 18.12]]}, "run_times": ["melt and quench of 2 cells with the learned potential PET-MAD, 64 runs (162 atoms): 2,825 to 5,617 s each on 4 vCPUs (AMD EPYC, Intel Xeon).", "r²SCAN relaxation, 127 runs (162 atoms): 125 to 1,172 s each on 16 vCPUs (AMD EPYC, Intel Xeon).", "HSE06 single point, 4 runs (162 atoms): 470 to 717 s each on 16 vCPUs (AMD EPYC, Intel Xeon)."]}